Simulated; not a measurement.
{"formula": "CuNiF6", "space_group": "R-3", "property": "Raman spectrum", "method": {"name": "harmonic modes at Γ, from force constants by displacements in r²SCAN+U", "program": "The DFT code, with our own scripts for the modes and their symmetries", "known_error": "In our tests on 11 magnets with a gap, ten of them with a U, half of 62 measured Raman lines were met within 1.2%, and nine in ten within 3.8%."}, "notes": ["Only a few kinds of bond are examined in naming a mode's motion, so it may also stretch others.", "Scattering by magnons is left out.", "The remaining notes are on the crystal's structure and ground state.", "r²SCAN+U can choose the wrong magnetic order, or give one to a crystal that really has none."], "caution": "The crystal's structure or ground state is in some doubt; see the notes after the results.", "structure": {"cell": {"a": 4.894, "c": 12.991}, "sites": [["Cu", "3a", 0, 0, 0], ["Ni", "3b", 0, 0, 0.5], ["F", "18f", -0.0011, 0.3724, 0.2499]], "relaxed_in": "r²SCAN+U (U = 2.4 eV on Ni)", "starting_structure": "a calculated one from the Materials Cloud three-dimensional crystals database, as copied in the data set Massive Atomic Diversity"}, "values": {"lines_allowed_by_symmetry": 6, "strongest_line_cm-1": null, "strongest_line_percent_of_area": null, "strongest_line_efficiency_1e-9_per_cm_per_sr": null, "total_efficiency_1e-9_per_cm_per_sr": null, "lines": [{"frequency_cm-1": 150, "symmetry": "Eg", "kinetic_energy_and_motion": "F 100%"}, {"frequency_cm-1": 235, "symmetry": "Ag", "kinetic_energy_and_motion": "F 100%"}, {"frequency_cm-1": 286, "symmetry": "Ag", "kinetic_energy_and_motion": "F 100%"}, {"frequency_cm-1": 316, "symmetry": "Eg", "kinetic_energy_and_motion": "F 100%"}, {"frequency_cm-1": 425, "symmetry": "Eg", "kinetic_energy_and_motion": "F 100%; stretches Cu–F and Ni–F"}, {"frequency_cm-1": 586, "symmetry": "Ag", "kinetic_energy_and_motion": "F 100%; stretches Cu–F and Ni–F"}], "optical_modes_by_where_symmetry_allows_them": {"Raman": "3Ag + 3Eg", "infrared": "4Au + 4Eu"}}, "ground_state": {"method": "r²SCAN+U", "program": "dft", "energy_above_hull_meV_per_atom": 21, "magnetic_order": "ferrimagnetic", "kind_of_order_is_decided_in_this_method": false}, "notes_on_the_results": {"notes": ["The lines' areas aren't calculated. The DFT code gives a magnet's only in a GGA, and in PBEsol without a U this one has no gap, or almost none.", "A separate calculation of its harmonic spectrum, by frozen waves, found no imaginary mode at its own wavevectors.", "The remaining notes are on the crystal's structure and ground state.", "The crystal has moments on Cu, which has no U, and in our tests on such compounds the gap in r²SCAN+U was typically a third of HSE06's."]}, "run_times": {"this_property": ["r²SCAN+U finite-difference Γ-point phonons with their ground state (8 atoms, 196 k-points, spin-polarised): 2.4 min on 16 vCPUs (Intel Xeon).", "PBEsol single point (8 atoms, 100 k-points, spin-polarised): 7 s on 4 vCPUs (Intel Xeon).", "Together these used 39 vCPU-minutes."]}}